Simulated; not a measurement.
{"formula": "Lu2Ti4O11", "space_group": "C2/c", "property": "point defect", "of": {"defect": "F on O's site", "site": ["O", "8f", 0.1275, 0.2024, 0.9545]}, "method": {"name": "HSE06 supercell at one k-point, with the atoms held where r²SCAN left them after a search in PBEsol, and corrected for its size", "program": "VASP 6.6.1, with our DFT code for the band gap and the permittivities, and pydefect 0.10.1 for the correction"}, "notes": ["Only the nearest neighbours are listed, so longer bonds may be left out.", "In such a compound of Ti, HSE06's gap may be too wide as well as too narrow, and the levels' depths err with it.", "The remaining notes are on the crystal's structure and ground state.", "In a wide-gap oxide of Ti, V, Nb, Ta, Mo or W, the gap in r²SCAN is typically 0 to 15% below the measured edge of absorption, by our tests."], "caution": "Some of these results are doubtful; see the notes after them.", "values": {"host_band_gap_eV": 4.81, "stable_charges": null, "transition_levels": [{"charges": "+1/0", "above_valence_band_eV": null, "below_conduction_band_eV": null}]}, "structure": {"cell": {"a": 13.235, "b": 4.991, "c": 12.79, "beta": 111.08}, "sites": [["Lu", "8f", 0.1883, -0.0021, 0.1156], ["Ti", "8f", 0.0319, 0.4815, 0.4031], ["Ti", "8f", 0.1118, 0.0161, 0.8236], ["O", "4e", 0, 0.6819, 0.25], ["O", "8f", 0.0427, 0.1607, 0.1681], ["O", "8f", 0.0763, 0.3504, 0.5551], ["O", "8f", 0.1275, 0.2024, 0.9545], ["O", "8f", 0.1641, 0.3103, 0.39], ["O", "8f", 0.2202, 0.1539, 0.7885]], "relaxed_in": "r²SCAN", "starting_structure": "a guess, made by putting other elements into another crystal's structure, and relaxing or resizing it with learned potentials"}, "ground_state": {"method": "r²SCAN", "program": "our DFT code", "energy_above_hull_meV_per_atom": 5, "magnetic_order": "none"}, "notes_on_the_results": {"notes": ["Charges from +1 to −1 were calculated, in a supercell of 102 atoms whose images lie 10.0 Å apart. There, at one mean-value k-point, away from Γ, VASP relaxed twelve defect structures with PBEsol, and then, with r²SCAN, the best at each charge that the defect held. A relaxation stops, often at its first step in the second functional, once it is predicted to gain under 4 meV more in the first or 8 meV in the second, and that gain is counted. One that runs out of steps may have up to 50 meV left. The size correction (after Kumagai and Oba) uses a static permittivity of 18 to 47 by axis. Of three sites it is on the one that is lowest at a charge of +1, by 0.01 and 0.20 eV in PBEsol. Its other charges were started only there, and on another site its levels may differ. Of the six sites that O has, only three were calculated.", "VASP then ran HSE06 on two of the defect's structures and on the perfect cell, with the atoms held. Those are the states that were stable in r²SCAN or might become so, and the hybrid hasn't tested any other charge. The valence-band top is the perfect cell's highest level, moved by r²SCAN's step from its k-point to the true top, and the gap of 4.8 eV is HSE06's by our DFT code.", "The study in r²SCAN has these doubts. An electron traps itself beside it by 0.71 eV, and in the perfect crystal by 0.57 eV, so the defect hardly binds it, and the energy and levels at a charge of 0 aren't counted. The hybrid ran only on its structures, so a level beside a charge of 0 isn't settled here either.", "As the Fermi level rises through the gap, the defect's charge seems to go from +1 to 0. (+1/0) isn't settled, and came out 4.15 eV above the valence-band top and 0.66 eV below the conduction-band bottom. No negative state was found to be stable in the gap (but no starting structure put a second electron into the first one's distortion).", "Counting from the valence-band top, the study from r²SCAN's energies, in the same gap, has (+1/0) at 4.09 eV. That study's energy at a charge of 0 isn't plain r²SCAN's, whose self-interaction tends to spread a carrier. The trapped electron's energy is taken from its orbital, as calculated in the same structure without that carrier. Not all of that study's levels are settled.", "At a charge of +1, it has 2 Ti at 2.06 to 2.17 Å and 1 Lu at 2.22 Å, where O had 2 Ti at 1.86 to 1.98 Å and 1 Lu at 2.18 Å. At a charge of 0, with one unpaired electron and 79% of the atoms' spin on one Ti, it has 2 Ti at 2.06 to 2.15 Å and 1 Lu at 2.22 Å, where O had 2 Ti at 1.86 to 1.98 Å and 1 Lu at 2.18 Å.", "With self-interaction taken out, the study in r²SCAN traps an electron 0.72 eV from the conduction-band bottom, at a charge of 0. Methods can differ by half an eV or more on such a carrier, even on one structure.", "At a charge of −1 the extra electrons spread widely from each of the search's usual starting structures that settled in PBEsol, whose conduction band lies too low. So four distorted starting structures were relaxed again at a k-point where that band lies 0.08 eV higher. None gave a settled structure with those electrons localised in the gap. A DX centre isn't ruled out."], "on_the_method": {"known_error": "Twenty donors' levels were 0.13 eV from measured ones on average, but the eight deeper than 0.1 eV were 0.3 off and the worst 1.2."}}, "run_times": {"this_property": ["Our DFT code, r²SCAN single point (34 atoms, 30 k-points): 36 s on 4 vCPUs (Intel Xeon).", "Our DFT code, HSE06 single point with band energies (34 atoms, 25 k-points, bands at 5 k-points): 3.6 min on 16 vCPUs (AMD EPYC).", "Our DFT code, r²SCAN single point with band energies (34 atoms, 54 k-points, bands at 4 k-points): 7 s on 16 vCPUs (AMD EPYC).", "Our DFT code, r²SCAN DFPT Γ-point phonons, permittivity and Born charges with their ground state (34 atoms, 30 k-points, further k-points of its own for the field's response): 2.1 min on 16 vCPUs (AMD EPYC).", "pydefect, finite-size charge corrections, 19 runs: 2 to 5 s each on 4 vCPUs, summing to 49 s.", "Its runs, timed or not, include those on the perfect crystal, and the semilocal search for the defect's structures."]}}